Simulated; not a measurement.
{"formula": "Mn4Sb3Te", "space_group": "P-6m2", "property": "orbital make-up of the electronic states", "method": {"name": "r²SCAN, with Löwdin's projections of the states", "program": "our DFT code", "known_error": "In our tests on 61 crystals, our DFT code and VASP agreed within 0.05 eV on a centre and 1 point on a share nine times in ten, but another choice of orbitals often changes a share by 10 to 60% of itself, and typically moves a centre by 0.1 eV, or by 0.3 for an early metal's d and 0.7 for a metal's p."}, "notes": ["Our DFT code projects the states on free atoms' orbitals, made orthogonal by Löwdin's method, and our own script averages over energy, so counts and shares are approximate.", "A shell's centre is the mean energy of the middle 80% of its filled states, over all its element's atoms, and its marks are the means around their 10% and 90% points. Its count includes its share of the bonds, so a formally empty shell has one too.", "Energies are from the Fermi level, and states are counted down to −12 eV, or −17 for Sb 5s, Sb 5p, Te 5s and Te 5p. A shell may have gaps between its marks, so its centre is a mean and needn't be a level. Weight in a distant band can pull a mark far out, and the centre too.", "Densities of states are of both spins, and are converged to about 5%, except beside narrow peaks and in dips. Those at the Fermi level are averaged over about 0.1 eV, so beside a steep edge they take in its tail.", "The rest of the states lies in shells that aren't named, such as most elements' outer s, or in no orbital, as between the atoms. Most metals' empty p shells aren't projected on, so their neighbours' counts and shares take in part of that weight.", "These states are calculated without spin–orbit coupling, which would split Sb 5p and Te 5p.", "The remaining notes are on the crystal's structure and ground state.", "r²SCAN can give a metal moments that are too large, or that the real one lacks, and can choose the wrong order.", "r²SCAN's large moments on Mn made several metals' volumes over 5% too large in our tests."], "caution": "The crystal's structure or ground state is in some doubt; see the notes after the results.", "values": {"filled_shells": {"Mn 3d": {"electrons_per_atom": 5.5, "centre_eV": -3.61, "lower_mark_eV": -4.8, "upper_mark_eV": -1.8}, "Sb 5s": {"electrons_per_atom": 1.8, "centre_eV": -9.71, "lower_mark_eV": -10.9, "upper_mark_eV": -5.4}, "Sb 5p": {"electrons_per_atom": 3.9, "centre_eV": -3.19, "lower_mark_eV": -5.5, "upper_mark_eV": -1.0}, "Te 5s": {"electrons_per_atom": 1.9, "centre_eV": -12.13, "lower_mark_eV": -12.7, "upper_mark_eV": -9.1}, "Te 5p": {"electrons_per_atom": 4.8, "centre_eV": -3.72, "lower_mark_eV": -5.7, "upper_mark_eV": -1.5}}, "states_at_the_fermi_level_per_eV_per_atom": 0.37, "mean_states_per_eV_per_atom_in_ranges_from_the_fermi_level": {"−1.5 to 0 eV": 0.37, "−0.3 to 0 eV": 0.36, "0 to 0.3 eV": 0.48, "0 to 1.5 eV": 0.83}, "shares_at_the_fermi_level_percent": {"Mn 3d": 44, "Sb 5p": 39, "Te 5p": 3, "Sb 5s": 3, "the rest": 11}, "states_at_the_fermi_level_per_eV_per_atom_of_its_element": {"Mn 3d": 0.32, "Sb 5s": 0.025, "Sb 5p": 0.38, "Te 5s": 0.01, "Te 5p": 0.1}}, "structure": {"cell": {"a": 4.143, "c": 12.137}, "sites": [["Mn", "2g", 0, 0, 0.1209], ["Mn", "2g", 0, 0, 0.3679], ["Sb", "1c", "1/3", "2/3", 0], ["Sb", "2i", "2/3", "1/3", 0.2359], ["Te", "1d", "1/3", "2/3", 0.5]], "relaxed_in": "r²SCAN", "starting_structure": "a calculated one, made by putting other elements into a structure from the Materials Project or the Crystallography Open Database and relaxing it with the learned potential PET-OMat"}, "ground_state": {"method": "r²SCAN", "program": "our DFT code", "energy_above_hull_meV_per_atom": 49, "magnetic_order": "antiferromagnetic", "kind_of_order_is_decided_in_this_method": false}, "notes_on_the_results": {"notes": ["Within 1.5 eV of the Fermi level the density of states, per eV and atom and averaged over about 0.1 eV, is highest (1.79) at +1.45 eV. Within 1.5 eV of the Fermi level it is lowest (0.26) at −0.80 eV.", "The remaining notes are on the crystal's structure and ground state.", "The magnetic order is undecided, since the lowest states are too close to rank with confidence."]}, "run_times": {"this_property": ["Our DFT code, r²SCAN single point with density of states (16 atoms, 300 k-points, 972-point k-mesh for the density of states, spin-polarised): 77 s on 16 vCPUs (AMD EPYC)."]}}